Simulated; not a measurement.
{"series": "recombinative desorption, as the site changes (reaction: F* + H* → HF(g); crystal: Si; face: (001)-2×1; cover of the other sites: none; site's atoms: Si and Ge)", "what_changes": "the site", "about": "These values are gathered from the members' own records, and the series may have further members that aren't given here. A pair of members is compared in the methods that have both. The methods disagree on it if two put it in opposite orders, each by more than any stated margin, and it's otherwise too close to tell if one is within that margin. Signs are counted likewise. A percentage is null where the mean size is within the margin. Agreement between methods doesn't show that they're right.", "quantities": [{"quantity": "the barrier from the lowest earlier minimum on the surface to the saddle, in eV", "methods_and_checks": ["Plane-wave PAW DFT on slabs in VASP 6.6.1, with no zero-point terms. A learned potential proposed the structures, r²SCAN+rVV10 converged them, and any other method is a single point on those. This sort of step missed our check against measurements. Against 6 measured barriers to the desorption of H₂ from Si, Ge and diamond, and of HCl and HBr from Ge, with zero-point terms added and the lowest of our mechanisms for each, r²SCAN+rVV10 was off by 0.33 eV on average (15% of their mean size), and too high in 4. On the same structures the error was 0.34 eV (15%) in HSE06-D3(BJ), 0.43 eV (19%) in rev-vdW-DF2, 0.49 eV (21%) in RPBE. Of 8 differences over 0.3 eV between those cases, r²SCAN+rVV10 had the right sign in 8, and was off by 0.63 eV (39%) on average. Most of the references rest on desorption peaks with an assumed prefactor, and are uncertain by about 15%. The largest misses, on diamond, are each for one mechanism. These checks, and any counts of repeated searches, are from calculations in our DFT code, another code. On our DFT code's structures for 81 cases, VASP's barriers and energies differed from that code's by a mean 0.016 eV in r²SCAN+rVV10 (1.4% of their mean size), by 0.009 eV or less in HSE06-D3(BJ) and RPBE (under 1%), and by 0.031 eV in rev-vdW-DF2 (3%). In the 38 quickest of 64 cases that were repeated whole, r²SCAN+rVV10's values differed by a median 0.013 eV (1%). But three of those searches ended with another path or site, and had values up to fourfold, or 1.5 eV, apart. RPBE has no dispersion term, so can put a state that dispersion binds, as it does a large adsorbed molecule, far too high. The methods' agreement is therefore also counted without it."], "members": [{"member": "at neighbouring atoms of two dimers in one row (Si–F and Ge–H)", "r²SCAN+rVV10": 2.53, "HSE06-D3(BJ)": 2.5, "rev-vdW-DF2": 2.07, "RPBE": 2.2}, {"member": "at the two atoms of one dimer (Si–F and Ge–H)", "r²SCAN+rVV10": 2.41, "HSE06-D3(BJ)": 2.39, "rev-vdW-DF2": 2.17, "RPBE": 2.22}], "agreement": {"margin": 0.03, "all methods but RPBE": {"on_each_member's_sign": {"agree": 2, "disagree": 0}, "on_each_pair's_order": {"agree": 0, "disagree": 1}}, "all methods": {"on_each_member's_sign": {"agree": 2, "disagree": 0}, "on_each_pair's_order": {"agree": 0, "disagree": 1}}, "HSE06-D3(BJ) against r²SCAN+rVV10": {"on_each_member's_sign": {"agree": 2, "disagree": 0}, "on_each_pair's_order": {"agree": 1, "disagree": 0}, "mean_difference": -0.025, "mean_absolute_difference_as_percent_of_the_mean_size": 1.0, "mean_absolute_difference_in_changes_between_members_as_percent_of_their_mean_size": 8.3}, "rev-vdW-DF2 against r²SCAN+rVV10": {"on_each_member's_sign": {"agree": 2, "disagree": 0}, "on_each_pair's_order": {"agree": 0, "disagree": 1}, "mean_difference": -0.35, "mean_absolute_difference_as_percent_of_the_mean_size": 14.2, "mean_absolute_difference_in_changes_between_members_as_percent_of_their_mean_size": 183.3}, "RPBE against r²SCAN+rVV10": {"on_each_member's_sign": {"agree": 2, "disagree": 0}, "on_each_pair's_order": {"agree": 0, "disagree": 0, "too_close_to_tell": 1}, "mean_difference": -0.26, "mean_absolute_difference_as_percent_of_the_mean_size": 10.5, "mean_absolute_difference_in_changes_between_members_as_percent_of_their_mean_size": 116.7}}}, {"quantity": "the largest rise on the whole way from the reactants to the products, any desorption included, in eV", "methods_and_checks": ["Plane-wave PAW DFT on slabs in VASP 6.6.1, with no zero-point terms. A learned potential proposed the structures, r²SCAN+rVV10 converged them, and any other method is a single point on those. This sort of step missed our check against measurements. Against 6 measured barriers to the desorption of H₂ from Si, Ge and diamond, and of HCl and HBr from Ge, with zero-point terms added and the lowest of our mechanisms for each, r²SCAN+rVV10 was off by 0.33 eV on average (15% of their mean size), and too high in 4. On the same structures the error was 0.34 eV (15%) in HSE06-D3(BJ), 0.43 eV (19%) in rev-vdW-DF2, 0.49 eV (21%) in RPBE. Of 8 differences over 0.3 eV between those cases, r²SCAN+rVV10 had the right sign in 8, and was off by 0.63 eV (39%) on average. Most of the references rest on desorption peaks with an assumed prefactor, and are uncertain by about 15%. The largest misses, on diamond, are each for one mechanism. These checks, and any counts of repeated searches, are from calculations in our DFT code, another code. On our DFT code's structures for 81 cases, VASP's barriers and energies differed from that code's by a mean 0.016 eV in r²SCAN+rVV10 (1.4% of their mean size), by 0.009 eV or less in HSE06-D3(BJ) and RPBE (under 1%), and by 0.031 eV in rev-vdW-DF2 (3%). In the 38 quickest of 64 cases that were repeated whole, r²SCAN+rVV10's values differed by a median 0.013 eV (1%). But three of those searches ended with another path or site, and had values up to fourfold, or 1.5 eV, apart. RPBE has no dispersion term, so can put a state that dispersion binds, as it does a large adsorbed molecule, far too high. The methods' agreement is therefore also counted without it."], "members": [{"member": "at neighbouring atoms of two dimers in one row (Si–F and Ge–H)", "r²SCAN+rVV10": 2.57, "HSE06-D3(BJ)": 2.5, "rev-vdW-DF2": 2.07, "RPBE": 2.2}, {"member": "at the two atoms of one dimer (Si–F and Ge–H)", "r²SCAN+rVV10": 2.66, "HSE06-D3(BJ)": 2.46, "rev-vdW-DF2": 2.3, "RPBE": 2.22}], "agreement": {"margin": 0.03, "all methods but RPBE": {"on_each_member's_sign": {"agree": 2, "disagree": 0}, "on_each_pair's_order": {"agree": 0, "disagree": 1}}, "all methods": {"on_each_member's_sign": {"agree": 2, "disagree": 0}, "on_each_pair's_order": {"agree": 0, "disagree": 1}}, "HSE06-D3(BJ) against r²SCAN+rVV10": {"on_each_member's_sign": {"agree": 2, "disagree": 0}, "on_each_pair's_order": {"agree": 0, "disagree": 1}, "mean_difference": -0.135, "mean_absolute_difference_as_percent_of_the_mean_size": 5.2, "mean_absolute_difference_in_changes_between_members_as_percent_of_their_mean_size": 144.4}, "rev-vdW-DF2 against r²SCAN+rVV10": {"on_each_member's_sign": {"agree": 2, "disagree": 0}, "on_each_pair's_order": {"agree": 1, "disagree": 0}, "mean_difference": -0.43, "mean_absolute_difference_as_percent_of_the_mean_size": 16.4, "mean_absolute_difference_in_changes_between_members_as_percent_of_their_mean_size": 155.6}, "RPBE against r²SCAN+rVV10": {"on_each_member's_sign": {"agree": 2, "disagree": 0}, "on_each_pair's_order": {"agree": 0, "disagree": 0, "too_close_to_tell": 1}, "mean_difference": -0.405, "mean_absolute_difference_as_percent_of_the_mean_size": 15.5, "mean_absolute_difference_in_changes_between_members_as_percent_of_their_mean_size": 77.8}}}, {"quantity": "the reaction energy, in eV", "methods_and_checks": ["Plane-wave PAW DFT on slabs in VASP 6.6.1, with no zero-point terms. A learned potential proposed the structures, r²SCAN+rVV10 converged them, and any other method is a single point on those. This sort of step missed our check against measurements. Against 6 measured barriers to the desorption of H₂ from Si, Ge and diamond, and of HCl and HBr from Ge, with zero-point terms added and the lowest of our mechanisms for each, r²SCAN+rVV10 was off by 0.33 eV on average (15% of their mean size), and too high in 4. On the same structures the error was 0.34 eV (15%) in HSE06-D3(BJ), 0.43 eV (19%) in rev-vdW-DF2, 0.49 eV (21%) in RPBE. Of 8 differences over 0.3 eV between those cases, r²SCAN+rVV10 had the right sign in 8, and was off by 0.63 eV (39%) on average. Most of the references rest on desorption peaks with an assumed prefactor, and are uncertain by about 15%. The largest misses, on diamond, are each for one mechanism. These checks, and any counts of repeated searches, are from calculations in our DFT code, another code. On our DFT code's structures for 81 cases, VASP's barriers and energies differed from that code's by a mean 0.016 eV in r²SCAN+rVV10 (1.4% of their mean size), by 0.009 eV or less in HSE06-D3(BJ) and RPBE (under 1%), and by 0.031 eV in rev-vdW-DF2 (3%). In the 38 quickest of 64 cases that were repeated whole, r²SCAN+rVV10's values differed by a median 0.013 eV (1%). But three of those searches ended with another path or site, and had values up to fourfold, or 1.5 eV, apart. RPBE has no dispersion term, so can put a state that dispersion binds, as it does a large adsorbed molecule, far too high. The methods' agreement is therefore also counted without it."], "members": [{"member": "at neighbouring atoms of two dimers in one row (Si–F and Ge–H)", "r²SCAN+rVV10": 2.57, "HSE06-D3(BJ)": 2.34, "rev-vdW-DF2": 2.02, "RPBE": 1.76}, {"member": "at the two atoms of one dimer (Si–F and Ge–H)", "r²SCAN+rVV10": 2.66, "HSE06-D3(BJ)": 2.46, "rev-vdW-DF2": 2.3, "RPBE": 2.03}], "agreement": {"margin": 0.03, "all methods but RPBE": {"on_each_member's_sign": {"agree": 2, "disagree": 0}, "on_each_pair's_order": {"agree": 1, "disagree": 0}}, "all methods": {"on_each_member's_sign": {"agree": 2, "disagree": 0}, "on_each_pair's_order": {"agree": 1, "disagree": 0}}, "HSE06-D3(BJ) against r²SCAN+rVV10": {"on_each_member's_sign": {"agree": 2, "disagree": 0}, "on_each_pair's_order": {"agree": 1, "disagree": 0}, "mean_difference": -0.215, "mean_absolute_difference_as_percent_of_the_mean_size": 8.2, "mean_absolute_difference_in_changes_between_members_as_percent_of_their_mean_size": 33.3}, "rev-vdW-DF2 against r²SCAN+rVV10": {"on_each_member's_sign": {"agree": 2, "disagree": 0}, "on_each_pair's_order": {"agree": 1, "disagree": 0}, "mean_difference": -0.455, "mean_absolute_difference_as_percent_of_the_mean_size": 17.4, "mean_absolute_difference_in_changes_between_members_as_percent_of_their_mean_size": 211.1}, "RPBE against r²SCAN+rVV10": {"on_each_member's_sign": {"agree": 2, "disagree": 0}, "on_each_pair's_order": {"agree": 1, "disagree": 0}, "mean_difference": -0.72, "mean_absolute_difference_as_percent_of_the_mean_size": 27.5, "mean_absolute_difference_in_changes_between_members_as_percent_of_their_mean_size": 200.0}}}]}